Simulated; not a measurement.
{"formula": "Ba2Ca(BO3)2", "space_group": "C2/m", "property": "point defect", "of": {"defect": "O vacancy", "site": ["O", "8j", 0.0176, 0.2805, 0.2733]}, "method": {"name": "HSE06 supercell at one k-point, with the atoms held where r²SCAN left them after a search in PBEsol, and corrected for its size", "program": "VASP 6.6.1, with our DFT code for the band gap and the permittivities, and pydefect 0.10.1 for the correction", "known_error": "Seven anion vacancies' levels were 0.5 eV from measured ones on average."}, "notes": ["The remaining notes are on the crystal's structure and ground state.", "The gap in r²SCAN is typically 20 to 30% too narrow, by our tests."], "caution": "Some of these results are doubtful; see the notes after them.", "structure": {"cell": {"a": 9.674, "b": 5.446, "c": 6.64, "beta": 119.52}, "sites": [["Ba", "4i", 0.2115, 0, 0.6843], ["Ca", "2a", 0, 0, 0], ["B", "4i", 0.4371, 0, 0.2449], ["O", "4i", 0.2771, 0, 0.1763], ["O", "8j", 0.0176, 0.2805, 0.2733]], "relaxed_in": "r²SCAN", "starting_structure": "a measured one from the Crystallography Open Database"}, "values": {"host_band_gap_eV": 5.9, "stable_charges": [2, 1, 0, -1], "transition_levels": [{"charges": "+2/+1", "above_valence_band_eV": 2.86, "below_conduction_band_eV": 3.04}, {"charges": "+1/0", "above_valence_band_eV": 3.35, "below_conduction_band_eV": 2.55}, {"charges": "0/-1", "above_valence_band_eV": 5.57, "below_conduction_band_eV": 0.32}]}, "ground_state": {"method": "r²SCAN", "program": "our DFT code", "energy_above_hull_meV_per_atom": 0, "magnetic_order": "none"}, "notes_on_the_results": {"notes": ["Charges from +2 to −2 were calculated, in a supercell of 66 atoms whose images lie 9.7 Å apart. There, at one mean-value k-point, away from Γ, VASP relaxed ten defect structures with PBEsol, and then, with r²SCAN, the best at each charge that the defect held. A relaxation stops, often at its first step in the second functional, once it is predicted to gain under 4 meV more in the first or 8 meV in the second, and that gain is counted. One that runs out of steps may have up to 50 meV left. The size correction (after Kumagai and Oba) uses a static permittivity of 10.9 to 13.0 by axis. Of two sites it is on the one that is lowest at a charge of +2, by 0.08 eV in PBEsol. Its other charges were started only there, and on another site its levels may differ.", "VASP then ran HSE06 on five of the defect's structures and on the perfect cell, with the atoms held. Those are the states that were stable in r²SCAN or might become so, and the hybrid hasn't tested any other charge. The valence-band top is the perfect cell's highest level, moved by r²SCAN's step from its k-point to the true top, and the gap of 5.9 eV is HSE06's by our DFT code.", "As the Fermi level rises through the gap, the defect's charge goes from +2 to +1, then 0, then −1. (+2/+1) lies 2.86 eV above the valence-band top and 3.04 eV below the conduction-band bottom. (+1/0) lies 3.35 eV above the valence-band top and 2.55 eV below the conduction-band bottom. (0/−1) lies 5.57 eV above the valence-band top and 0.32 eV below the conduction-band bottom.", "Counting from the valence-band top, the study from r²SCAN's energies, in the same gap, has (+2/+1) at 2.77 eV; (+1/0) at 3.35 eV; (0/−1) at 5.51 eV.", "At a charge of +2, its nearest B (at first 1.39 Å away) moves about 0.45 Å outwards. At a charge of +1, with one unpaired electron and 46% of the atoms' spin on one B, one O atom nearby moves 2.4 Å, into the empty site (so that the vacancy is then on that atom's site), and then has 1 B at 1.33 Å. At a charge of 0, its nearest B (at first 1.39 Å away) moves about 0.1 Å inwards. At a charge of −1, with one unpaired electron and 74% of the atoms' spin on four Ba, one B and one O, its nearest B (at first 1.39 Å away) moves about 0.05 Å inwards.", "At a charge of +1 the vacancy has moved from the site that is named to a neighbouring one, which may be of another kind. Only the nearest neighbours are listed, so longer bonds may be left out.", "HSE06 often makes so wide a gap too narrow, by a few tenths of an eV or, in the widest, by over 2 eV, so levels may lie further from one edge or both than is given, and one just inside the true gap may be missed."]}, "run_times": {"this_property": ["Our DFT code, r²SCAN single point (11 atoms, 60 k-points): 13 s on 4 vCPUs (AMD EPYC).", "Our DFT code, HSE06 single point (11 atoms, 36 k-points): 19 s on 16 vCPUs (AMD EPYC).", "Our DFT code, r²SCAN single point with band energies (11 atoms, 135 k-points, bands at 4 k-points): 17 s on 4 vCPUs (AMD EPYC).", "Our DFT code, r²SCAN DFPT Γ-point phonons, permittivity and Born charges with their ground state (11 atoms, 60 k-points, further k-points of its own for the field's response): 18 s on 16 vCPUs (AMD EPYC).", "pydefect, finite-size charge corrections, 18 runs: 2 to 4 s each on 4 vCPUs (AMD EPYC), summing to 43 s.", "Its runs, timed or not, include those on the perfect crystal, and the semilocal search for the defect's structures."]}}